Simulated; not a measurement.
{"formula": "SbNS2Cl6", "space_group": "Immm", "property": "electric field gradients and quadrupole couplings", "method": {"name": "r²SCAN+rVV10", "program": "dft", "known_error": "In our tests on 74 crystals, 83 quadrupole couplings of various elements lay typically 10% from the measured ones, and within 25% four times in five, though small ones can be far off."}, "notes": ["The gradients are for atoms at rest. Vzz is the tensor's principal value of largest size. A coupling is the size of eQVzz/h, for the isotope's tabulated quadrupole moment Q (Stone, IAEA, INDC(NDS)-0833, 2021). A site's number counts its element's sites in the structure's order.", "Spin–orbit coupling is left out, which can move the gradients at and beside Sb. In our tests it moved some heavy elements' by next to nothing, and Bi's in Bi₂Se₃ by over half."], "caution": "The crystal's structure or ground state is in some doubt; see the notes after the results.", "values": {"sites": {"Sb": {"Vzz_1e21_V_per_m2": -1.98, "asymmetry": 0.31, "isotope": "121Sb", "quadrupole_coupling_size_MHz": 26.0, "highest_NQR_line_MHz": 7.66}, "N": {"Vzz_1e21_V_per_m2": 0.2, "asymmetry": 0.42, "isotope": "14N", "quadrupole_coupling_size_MHz": 0.101, "highest_NQR_line_MHz": 0.086}, "S": {"Vzz_1e21_V_per_m2": 15.4, "asymmetry": 0.03, "isotope": "33S", "quadrupole_coupling_size_MHz": 25.9, "highest_NQR_line_MHz": 12.9}, "Cl1": {"Vzz_1e21_V_per_m2": 25.0, "asymmetry": 0.06, "Vzz_axis": "along b (towards a neighbouring Sb)", "isotope": "35Cl", "quadrupole_coupling_size_MHz": 49.4, "highest_NQR_line_MHz": 24.7}, "Cl2": {"Vzz_1e21_V_per_m2": 23.4, "asymmetry": 0.05, "Vzz_axis": "towards a neighbouring Sb", "isotope": "35Cl", "quadrupole_coupling_size_MHz": 46.3, "highest_NQR_line_MHz": 23.2}}}, "structure": {"cell": {"a": 6.994, "b": 7.884, "c": 9.14}, "sites": [["Sb", "2a", 0, 0, 0], ["N", "2c", 0.5, 0.5, 0], ["S", "4h", 0, 0.1894, 0.5], ["Cl", "4g", 0, 0.3014, 0], ["Cl", "8m", 0.2452, 0, 0.1834]], "relaxed_in": "r²SCAN+rVV10", "starting_structure": "a measured one from the Crystallography Open Database"}, "ground_state": {"method": "r²SCAN+rVV10", "program": "dft", "energy_above_hull_meV_per_atom": 72, "magnetic_order": "none"}, "notes_on_the_results": {"notes": ["By Löwdin's projections, Cl1's p orbital along the axis of Vzz holds 1.51 electrons, and the two across it 1.95 each on average; Cl2's p orbital along the axis of Vzz holds 1.53 electrons, and the two across it 1.94 each on average. These counts move charge from anions to cations, so they compare only between sites with like neighbours, and to about 0.03 electron. In our tests such counts followed large changes of a gradient, but not always those of about 10%.", "The remaining notes are on the crystal's structure and ground state.", "In our tests on crystals of molecules, so narrow a gap in r²SCAN+rVV10 was typically 25 to 40% narrower than HSE06's, which may itself be too narrow."]}, "run_times": {"this_property": ["r²SCAN+rVV10 single point with electric field gradients (10 atoms, 144 k-points): 16 s on 4 vCPUs (AMD EPYC).", "r²SCAN+rVV10 single point (10 atoms, 144 k-points): 20 s on 4 vCPUs (AMD EPYC).", "Together these used 2.4 vCPU-minutes."]}}